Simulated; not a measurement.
{"formula": "Mg6NiIn3", "space_group": "Pnnm", "property": "Bader charges", "method": {"name": "r²SCAN, with Bader's analysis of the density", "program": "our DFT code", "known_error": "In our tests on over 100 crystals, our DFT code's and VASP's mean charges of an element differed by 0.01 e in the median, and by about 0.3 e at most, in perchlorates, where our DFT code's match a calculation with all the electrons."}, "notes": ["Sites are numbered by element in the order of the structure's list, and are given only where an element's atoms differ by 0.05 e or more.", "A Bader charge is not an oxidation state: in a salt it's usually smaller, and in an alloy it also counts how the atoms share the space.", "Our own script averages the atoms' charges, and gives any maximum of the density on a bond between two like atoms of a non-metal or metalloid to those atoms.", "Electrons between the atoms, as in an electride, count as an atom's unless the density has a maximum there."], "structure": {"cell": {"a": 8.526, "b": 11.12, "c": 4.55}, "sites": [["Mg", "4g", 0.0189, 0.2307, 0], ["Mg", "4g", 0.2868, 0.8858, 0], ["Mg", "4g", 0.3531, 0.5594, 0], ["Ni", "2a", 0, 0, 0], ["In", "2c", 0, 0.5, 0], ["In", "4g", 0.3434, 0.1681, 0]], "relaxed_in": "r²SCAN", "starting_structure": "a calculated one from the Alexandria database"}, "values": {"mean_charges_e": {"Mg": 1.39, "Ni": -3.42, "In": -1.64}, "charges_of_unlike_sites_e": {"Mg1": 1.39, "Mg2": 1.36, "Mg3": 1.43}, "mean_basin_volumes_Å3": {"Mg": 8.5, "Ni": 43.5, "In": 40.3}}, "ground_state": {"method": "r²SCAN", "program": "our DFT code", "energy_above_hull_meV_per_atom": 95, "magnetic_order": "none"}, "run_times": {"this_property": ["Our DFT code, r²SCAN single point with Bader charges (20 atoms, 216 k-points): 37 s on 16 vCPUs (Intel Xeon)."]}}